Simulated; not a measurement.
{"formula": "Ag3BiTe4", "space_group": "C2/m", "property": "surface energy and work function", "of": {"face": "(0 0 1)", "terminations": ["half a plane of AgBi, with Te at 0.41 Å beneath it as cut", "half a plane of AgBi, with Te at 0.41 Å beneath it as cut"]}, "method": {"name": "r²SCAN+rVV10 on a slab", "program": "dft", "known_error": "In our r²SCAN tests, work functions were 0.2 eV too low on average and up to 0.7 (37 faces of 16 crystals), and five elements' mean surface energies within 21% of measurement; compounds' are untested."}, "notes": ["The surface stress is rough: in our test on one face of a metal, it went from 0.8 to 1.9 N/m with the mesh and the thickness.", "The cut leaves half of one plane on each side, and a face that ends in a whole plane can have very different values.", "The cut breaks 14.1 Ag–Te (2.85 to 3.36 Å) and 6.0 Bi–Te (3.08 to 3.12 Å) bonds per nm², for the two new faces together.", "The slab's two sides end in the same planes, but their atoms may lie differently, so its energy and stress are their means, and any pair of numbers has one for each.", "The slab is bare and stoichiometric. A learned potential (PET-OMat) chose its cut and starting positions, from which r²SCAN+rVV10 relaxed it, with its middle held. A reconstruction may have been missed, and no other thickness was tried.", "The values leave out spin–orbit coupling."], "caution": "Some of these results are doubtful; see the notes after them.", "structure": {"cell": {"a": 11.751, "b": 8.453, "c": 4.378, "beta": 89.91}, "sites": [["Ag", "2a", 0, 0, 0], ["Ag", "4f", 0.25, 0.25, 0.5], ["Bi", "2b", 0, 0.5, 0], ["Te", "4h", 0, 0.2375, 0.5], ["Te", "4i", 0.24, 0, 0.9053]], "relaxed_in": "r²SCAN+rVV10", "starting_structure": "a calculated one from the Alexandria database", "slab": {"atoms": 48, "thickness_A": 13.1, "surface_cell": {"a": 7.24, "b": 13.98, "gamma": 100.9}}}, "values": {"mean_surface_energy_J_per_m2": 0.49, "work_function_eV": [4.63, 4.57], "mean_tensile_surface_stress_averaged_over_directions_N_per_m": 0.0, "outer_atoms_move_out_from_slab_middle_A": [{"Ag": -2.0, "Bi": 0.04}, {"Ag": -1.91, "Bi": -0.1}]}, "ground_state": {"method": "r²SCAN+rVV10", "program": "dft", "energy_above_hull_meV_per_atom": 42, "magnetic_order": "none"}, "notes_on_the_results": {"notes": ["Relaxing forms new Ag–Ag bonds of 2.77 Å.", "It moves Ag atoms by up to 2.5 Å, so the values are of a face that has rearranged, and may no longer end as it was cut.", "Another cut of this face gives 0.54 J/m², as the mean of its two sides.", "Another cut of this face gives 0.53 J/m²."]}, "run_times": {"this_property": ["The learned potential PET-OMat, first guess at the structure, which DFT may not use (8 atoms): 9 s on 4 vCPUs (Intel Xeon).", "The learned potential PET-OMat, screening and relaxations of candidate slabs, 3 runs (at most 112 atoms): from 96 s (1 face) to 3.8 min (13 faces) on 16 vCPUs, summing to 7.2 min.", "r²SCAN+rVV10 relaxation in a fixed cell (32 atoms, 25 k-points, cell with vacuum, 6 steps): 6 s on one H100 GPU.", "r²SCAN+rVV10 relaxation in a fixed cell (48 atoms, 15 k-points, cell with vacuum, 8 steps): 3.2 min on 16 vCPUs (AMD EPYC).", "r²SCAN+rVV10 single point, 5 runs: from 23 s (8 atoms, 1,092 k-points) to 2.1 min (48 atoms, 32 k-points, cell with vacuum) on 16 vCPUs (AMD EPYC), summing to 5.9 min.", "r²SCAN+rVV10 relaxation in a fixed cell, 4 runs (cell with vacuum): from 59 s (24 atoms, 45 k-points, 5 steps) to 2.4 min (48 atoms, 20 k-points, 6 steps) on 16 vCPUs (AMD EPYC), summing to 6.6 min.", "r²SCAN+rVV10 single point, 6 runs: from 25 s (8 atoms, 960 k-points) to 79 s (48 atoms, 35 k-points, cell with vacuum) on 16 vCPUs (AMD EPYC), summing to 5.5 min.", "Together these used 7.6 vCPU-hours and 6 s of an H100.", "These runs were for 6 cuts of its faces together."]}}